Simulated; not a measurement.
{"formula": "Sr3Mg2Cu2As4", "space_group": "P-3m1", "property": "point defect", "of": {"defect": "Mg vacancy"}, "method": {"name": "HSE06 supercell at one k-point, with the atoms held where r²SCAN left them after a search in PBEsol, and corrected for its size", "program": "VASP 6.6.1, with our DFT code for the band gap and the permittivities, and pydefect 0.10.1 for the correction"}, "notes": ["Charges from +2 to −2 were calculated, in a supercell of 77 atoms whose images lie 11.4 Å apart. There, at one mean-value k-point, away from Γ, VASP relaxed 19 defect structures with PBEsol, and then, with r²SCAN, the best at each charge that the defect held. A relaxation stops, often at its first step in the second functional, once it is predicted to gain under 4 meV more in the first or 8 meV in the second, and that gain is counted. One that runs out of steps may have up to 50 meV left. The size correction (after Kumagai and Oba) uses a static permittivity of 15.8 to 16.1 by axis.", "At a charge of 0 or above, the vacancy's holes can bond the anions around it in many ways. So further starting structures brought those anions together, or moved one towards the empty site. The most promising new structures, if any, were also relaxed in r²SCAN, and count where it finds them clearly lower. A still lower one isn't ruled out.", "A shallow level's depth isn't the hybrid's own, since the model takes its mass and permittivity from the study in r²SCAN."], "caution": "Some of these results are doubtful; see the notes after them.", "structure": {"cell": {"a": 4.317, "c": 15.979}, "sites": [["Sr", "1a", 0, 0, 0], ["Sr", "2c", 0, 0, 0.265], ["Mg", "2d", "1/3", "2/3", 0.4405], ["Cu", "2d", "1/3", "2/3", 0.867], ["As", "2d", "1/3", "2/3", 0.1325], ["As", "2d", "1/3", "2/3", 0.6113]], "relaxed_in": "r²SCAN", "starting_structure": "a calculated one from the Alexandria database"}, "values": {"host_band_gap_eV": 1.0, "stable_charges": [0, -1, -2], "further_charges_may_be_stable": true, "transition_levels": [{"charges": "0/-1", "above_valence_band_eV": 0.02, "below_conduction_band_eV": 0.98, "kind": "shallow acceptor"}, {"charges": "-1/-2", "above_valence_band_eV": 0.06, "below_conduction_band_eV": 0.94, "kind": "shallow acceptor"}]}, "ground_state": {"method": "r²SCAN", "program": "our DFT code", "energy_above_hull_meV_per_atom": 7, "magnetic_order": "none"}, "notes_on_the_results": {"notes": ["VASP then ran HSE06 on two of the defect's structures and on the perfect cell, with the atoms held. Those are the states that were stable in r²SCAN or might become so, and the hybrid hasn't tested any other charge. The valence-band top is the perfect cell's highest level, moved by r²SCAN's step from its k-point to the true top, and the gap of 1.0 eV is HSE06's by our DFT code.", "As the Fermi level rises through the gap, the defect's charge goes from 0 to −1, then −2. (0/−1) is shallow: no deeper state of its hole was found, and a hydrogen-like model with a calculated band mass of 0.3 free-electron masses binds it by roughly 0.016 eV. (−1/−2) is shallow: no deeper state of its hole was found, and a hydrogen-like model with a calculated band mass of 0.3 free-electron masses binds it by roughly 0.063 eV. No positive state was found to be stable in the gap.", "Counting from the valence-band top, the study from r²SCAN's energies, in the same gap, has (0/−1) shallow, about 0.016 eV from the valence-band top by a hydrogen-like model; (−1/−2) shallow, about 0.063 eV from the valence-band top by a hydrogen-like model.", "At a charge of −2, its 4 nearest As (at first 2.63 to 2.73 Å away) move by 0.1 to 0.3 Å outwards, and its 3 nearest Mg (at first 3.14 Å away) move about 0.25 Å inwards.", "In HSE06 some of the charge is in a band at a charge of −1, so that state is left out.", "These further numbers aren't settled. A state at a charge of −1 isn't counted, since some of the charge is in a band. If it is counted, then by HSE06's own states, at −1 and −2, (−1/−2) lies 0.13 eV inside the valence band. The energy of so spread a hole depends on the cell. At its one k-point, the perfect crystal's highest filled level lies 0.38 eV below the valence-band top, and the hole gains up to 0.07 eV by exchange with itself.", "The study in r²SCAN has these doubts, which the hybrid hasn't tested. With the Fermi level at the conduction-band bottom, Cu on Mg's site and a distant vacancy of Cu together cost 0.6 eV less, so there this vacancy may turn into such a pair.", "The remaining notes are on the crystal's structure and ground state.", "At its size, the gap in r²SCAN is typically 20 to 40% too narrow, by our tests, and can be under half the real one."], "on_the_method": {"known_error": "This sort of defect wasn't checked systematically, but donors' levels deeper than 0.1 eV were 0.3 eV from measured ones on average, and anion vacancies' 0.5 eV."}}, "run_times": {"this_property": ["Our DFT code, r²SCAN single point (11 atoms, 54 k-points): 9 s on 4 vCPUs (AMD EPYC).", "Our DFT code, HSE06 single point with band energies, 2 runs (11 atoms, 98 k-points, bands at 1 k-point): 71 to 73 s each on 16 vCPUs (AMD EPYC).", "Our DFT code, r²SCAN single point with band energies (11 atoms, 98 k-points, bands at 4 k-points): 9 s on 4 vCPUs (AMD EPYC).", "Our DFT code, r²SCAN DFPT Γ-point phonons, permittivity and Born charges with their ground state (11 atoms, 98 k-points, 242-point k-mesh for the density and further k-points of its own for the field's response): 2.4 min on 16 vCPUs (AMD EPYC).", "pydefect, finite-size charge corrections, 18 runs: 2 to 3 s each on 4 vCPUs, summing to 45 s.", "Its runs, timed or not, include those on the perfect crystal, and the semilocal search for the defect's structures."]}}